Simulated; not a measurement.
{"formula": "MgZnGa2", "space_group": "Pnma", "property": "electric field gradients and quadrupole couplings", "method": {"name": "r²SCAN", "program": "dft", "known_error": "In our tests on 74 crystals, 83 quadrupole couplings of various elements lay typically 10% from the measured ones, and within 25% four times in five, though small ones can be far off."}, "notes": ["The gradients are for atoms at rest. Vzz is the tensor's principal value of largest size. A coupling is the size of eQVzz/h, for the isotope's tabulated quadrupole moment Q (Stone, IAEA, INDC(NDS)-0833, 2021). A site's number counts its element's sites in the structure's order."], "caution": "Some of these results are doubtful; see the notes after them.", "structure": {"cell": {"a": 6.714, "b": 4.106, "c": 10.016}, "sites": [["Mg", "4c", 0.24, 0.25, 0.1801], ["Zn", "4c", 0.0579, 0.25, 0.9109], ["Ga", "4c", 0.2031, 0.25, 0.4706], ["Ga", "4c", 0.4512, 0.25, 0.8347]], "relaxed_in": "r²SCAN", "starting_structure": "a calculated one from the Alexandria database"}, "values": {"sites": {"Mg": {"Vzz_1e21_V_per_m2": 0.4, "asymmetry": 0.41, "isotope": "25Mg", "quadrupole_coupling_size_MHz": 1.93, "highest_NQR_line_MHz": 0.561}, "Zn": {"Vzz_1e21_V_per_m2": -1.77, "asymmetry": 0.37, "isotope": "67Zn", "quadrupole_coupling_size_MHz": 5.22, "highest_NQR_line_MHz": 1.53}, "Ga1": {"Vzz_1e21_V_per_m2": 2.88, "asymmetry": 0.33, "Vzz_axis": "towards a neighbouring Zn", "isotope": "69Ga", "quadrupole_coupling_size_MHz": 11.9, "highest_NQR_line_MHz": 6.07}, "Ga2": {"Vzz_1e21_V_per_m2": 3.51, "asymmetry": 0.98, "isotope": "69Ga", "quadrupole_coupling_size_MHz": 14.5, "highest_NQR_line_MHz": 8.33}}}, "ground_state": {"method": "r²SCAN", "program": "dft", "energy_above_hull_meV_per_atom": 35, "magnetic_order": "none"}, "notes_on_the_results": {"notes": ["By Löwdin's projections, Ga1's p orbital along the axis of Vzz holds 0.94 electrons, and the two across it 0.92 each on average; Ga2's p orbital along the axis of Vzz holds 0.91 electrons, and the two across it 0.96 each on average. These counts move charge from anions to cations, so they compare only between sites with like neighbours, and to about 0.03 electron. In our tests an imbalance of under 0.2 electron followed the gradient poorly.", "At Mg and Zn, a coarser mesh of k-points may change the gradient by up to a quarter, or by 0.04 × 10²¹ V/m² where it is small.", "Where the asymmetry is near 1, Vzz's sign and axis say little."]}, "run_times": {"this_property": ["r²SCAN single point with electric field gradients, 2 runs (16 atoms): 15 s (336 k-points) and 20 s (700 k-points) on 16 vCPUs (AMD EPYC).", "r²SCAN single point (16 atoms, 336 k-points): 17 s on 16 vCPUs (AMD EPYC).", "Together these used 14 vCPU-minutes."]}}